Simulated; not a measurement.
{"formula": "MoPdPt14", "space_group": "P4/mmm", "property": "relaxed structure and formation energy", "method": {"name": "r²SCAN", "program": "dft", "known_error": "On alloys and other crystals with few anions or none in our tests, it missed measured formation enthalpies by 0.05 eV per atom and volumes by 1.5% on average. Its competing phases and elements may have used any of our builds. Put on one zero, their energies agreed within 0.13 meV per atom in nine of ten, but about one magnetic run in fifty ended in another state."}, "notes": ["A learned potential took the relaxation's first steps, and DFT finished it. No distortion of lower symmetry was looked for, except any that an order of spins or orbitals brings, so the crystal may be unstable against one.", "The values with spin–orbit coupling rest on a further run, with no atom moved. All the others leave it out.", "The hull is built from a list of measured and predicted phases of these elements, in the same method. Most of those were relaxed by a learned potential and then loosely by DFT, which in a few left the potential's cell as it was.", "In our tests the cohesive energies of 22 transition metals missed by 0.4 eV per atom on average, and a compound carries its elements' errors in proportion.", "The states at the Fermi level are averaged over about 0.1 eV.", "A label such as Pt1 counts that element's sites, in the structure's order.", "The formation energy is relative to bcc Mo, fcc Pd (ferromagnetic in r²SCAN, unlike the real metal; the moments lower that metal by about 10 meV per Pd atom) and fcc Pt.", "Our list of phases has no other structure of this formula, so none was compared."], "values": {"formation_energy_eV_per_atom": -0.101, "energy_above_hull_meV_per_atom": 21, "cohesive_energy_eV_per_atom": 5.68, "band_gap_eV": 0.0, "states_at_fermi_level_per_eV_per_atom": 1.34, "unenhanced_sommerfeld_coefficient_mJ_per_K2_per_mol_of_atoms": 3.15, "density_g_per_cm3": 19.98, "volume_Å3_per_atom": 15.23, "magnetic_order": "none", "formation_energy_with_spin_orbit_eV_per_atom": -0.095, "band_gap_with_spin_orbit_eV": 0.0, "states_at_fermi_level_with_spin_orbit_per_eV_per_atom": 1.23, "dimensions_of_bonding": 3, "is_polar": false, "nearest_neighbours_Å": {"Mo–Pt": 2.74, "Pt–Pt": 2.75, "Pd–Pt": 2.77}, "neighbours": {"Mo": "12 Pt (8 at 2.74 and 4 at 2.78 Å) [cuboctahedron]", "Pd": "12 Pt (8 at 2.77 and 4 at 2.78 Å) [cuboctahedron]", "Pt1, Pt2 and Pt3": "12 Pt at 2.78 to 2.83 Å [cuboctahedron]", "Pt4": "8 Pt at 2.75 Å, 2 Mo at 2.78 Å and 2 Pd at 2.78 Å [cuboctahedron]", "Pt5": "1 Mo at 2.74 Å, 10 Pt at 2.75 to 2.83 Å and 1 Pd at 2.77 Å [cuboctahedron]"}, "shortest_distances_of_other_pairs_Å": {"Mo–Pd": 3.94}, "lowest_mixture_of_other_formulas": [{"formula": "MoPt15", "space_group": "P4/mmm", "share_of_atoms": 0.714, "formation_energy_eV_per_atom": -0.121, "structure_is_from": "our own calculations"}, {"formula": "MoPt8", "space_group": "I4/mmm", "share_of_atoms": 0.161, "formation_energy_eV_per_atom": -0.194, "structure_is_from": "Alexandria"}, {"formula": "PdPt", "space_group": "R-3m", "share_of_atoms": 0.125, "formation_energy_eV_per_atom": -0.04, "structure_is_from": "the Materials Project"}], "energy_above_that_mixture_meV_per_atom": 21}, "structure": {"cell": {"a": 5.566, "c": 7.867}, "sites": [["Mo", "1a", 0, 0, 0], ["Pd", "1c", 0.5, 0.5, 0], ["Pt", "1b", 0, 0, 0.5], ["Pt", "1d", 0.5, 0.5, 0.5], ["Pt", "2e", 0, 0.5, 0.5], ["Pt", "2f", 0, 0.5, 0], ["Pt", "8r", 0.2471, 0.2471, 0.2446]], "relaxed_in": "r²SCAN", "before_relaxation": {"source": "a calculated one from the Alexandria database", "space_group": "P4/mmm", "cell": {"a": 5.64, "c": 7.836}, "sites": [["Mo", "1a", 0, 0, 0], ["Pd", "1c", 0.5, 0.5, 0], ["Pt", "1b", 0, 0, 0.5], ["Pt", "1d", 0.5, 0.5, 0.5], ["Pt", "2e", 0, 0.5, 0.5], ["Pt", "2f", 0, 0.5, 0], ["Pt", "8r", 0.2472, 0.2472, 0.2451]]}}, "notes_on_the_results": {"notes": ["No lower state came from starting with parallel or opposed spins."]}, "run_times": {"relaxation_and_ground_state": ["The learned potential PET-MAD, first guess at the structure, which DFT may not use (16 atoms): 14 s on 4 vCPUs (AMD EPYC).", "r²SCAN single point, 13 runs (16 atoms): from 24 s (150 k-points, light settings) to 98 s (150 k-points, spin-polarised, light settings) on 4 vCPUs (Intel Xeon), summing to 13 min.", "r²SCAN single point (16 atoms, 864 k-points): 24 s on 16 vCPUs (Intel Xeon).", "r²SCAN relaxation (16 atoms, 150 k-points, 5 steps): 23 s on 16 vCPUs (Intel Xeon).", "r²SCAN single point with band energies (16 atoms, 245 k-points, bands at 100 k-points): 25 s on 16 vCPUs (Intel Xeon).", "r²SCAN single point with density of states (16 atoms, 72 k-points, 576-point k-mesh for the density of states): 13 s on 16 vCPUs (Intel Xeon).", "r²SCAN+SOC single point with density of states (16 atoms, 72 k-points, 576-point k-mesh for the density of states): 52 s on 16 vCPUs (Intel Xeon).", "Together these used 88 vCPU-minutes."]}}